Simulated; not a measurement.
{"formula": "CsRbGeOSe2", "space_group": "P-1", "property": "effective masses", "method": {"name": "r²SCAN+rVV10 without spin–orbit coupling or phonons, as the bare bands' conductivity masses, averaged over each edge's carriers at 300 K", "program": "The DFT code and BoltzTraP2 26.3.1", "known_error": "We have no test on bands as narrow as its holes', whose masses depend strongly on the functional, and whose real carriers often hop as small polarons, while in our tests the electrons' masses of 12 semiconductors were 8% off HSE06's."}, "notes": ["A carrier's mass is the harmonic mean over directions.", "The distance to the next band is the least at one k-point, among the states within 0.1 eV of the edge.", "Coordinates of k are in the reciprocal axes of the conventional cell.", "The remaining notes are on the crystal's structure and ground state.", "The gap in r²SCAN+rVV10 is typically 20 to 30% too narrow, by our tests."], "caution": "The crystal's structure or ground state is in some doubt; see the notes after the results.", "values": {"electron_mass_mₑ": 0.41, "electron_masses_by_direction_mₑ": {"at 21° from [01−1]": 0.25, "at 15° from [10−1]": 0.53, "at 6° from [111]": 0.68}, "electron_density_of_states_mass_mₑ": 0.43, "effective_density_of_conduction_states_at_300_K_per_cm3": 7e+18, "conduction_bottom_at": "Γ", "distance_to_the_next_conduction_band_eV": 1.16, "hole_mass_mₑ": 3.2, "hole_masses_by_direction_mₑ": {"at 25° from [1−11]": 1.5, "at 13° from [10−1]": 5.0, "at 15° from [111]": 18}, "hole_density_of_states_mass_mₑ": 6.6, "effective_density_of_valence_states_at_300_K_per_cm3": 4.3e+20, "valence_top_at": "zone-boundary point k = (0.5, 0, 0.5)", "distance_to_the_next_valence_band_eV": 0.0}, "structure": {"cell": {"a": 7.309, "b": 7.435, "c": 7.407, "alpha": 83.69, "beta": 79.45, "gamma": 74.28}, "sites": [["Cs", "2i", 0.1202, 0.1986, 0.1783], ["Rb", "2i", 0.3466, 0.6125, 0.3193], ["Ge", "2i", 0.3684, 0.03, 0.6527], ["O", "2i", 0.3854, 0.9438, 0.4254], ["Se", "2i", 0.1534, 0.3179, 0.6766], ["Se", "2i", 0.3623, 0.7952, 0.8786]], "relaxed_in": "r²SCAN+rVV10", "starting_structure": "a calculated one from the Open Quantum Materials Database"}, "ground_state": {"method": "r²SCAN+rVV10", "program": "dft", "energy_above_hull_meV_per_atom": 1, "magnetic_order": "none"}, "notes_on_the_results": {"notes": ["The remaining notes are on the crystal's structure and ground state.", "The crystal's relaxation moved far from the starting structure."]}, "run_times": {"this_property": ["r²SCAN+rVV10 single point with band energies, 5 runs (12 atoms, 36 k-points): from 14 s (bands at 85 k-points) to 47 s (bands at 298 k-points) on 16 vCPUs (Intel Xeon), summing to 2.9 min.", "BoltzTraP2, band interpolation and Boltzmann transport (12 atoms, 6 bands, 610 irreducible k-points): 7 s on 4 vCPUs (AMD EPYC).", "Together these used 46 vCPU-minutes."]}}